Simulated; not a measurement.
{"formula": "La2Ni2Ga3Sn", "space_group": "Cmmm", "property": "relaxed structure and formation energy", "method": {"name": "r²SCAN", "program": "dft", "known_error": "On alloys and other crystals with few anions or none in our tests, it missed measured formation enthalpies by 0.05 eV per atom and volumes by 1.5% on average. Its competing phases and elements may have used any of our builds. Put on one zero, their energies agreed within 0.13 meV per atom in nine of ten, but about one magnetic run in fifty ended in another state."}, "notes": ["A learned potential took the relaxation's first steps, and DFT finished it. No distortion of lower symmetry was looked for, except any that an order of spins or orbitals brings, so the crystal may be unstable against one.", "The values with spin–orbit coupling rest on a further run, with no atom moved. All the others leave it out.", "The hull is built from a list of measured and predicted phases of these elements, in the same method. Most of those were relaxed by a learned potential and then loosely by DFT, which in a few left the potential's cell as it was.", "In our tests the cohesive energies of 22 transition metals missed by 0.4 eV per atom on average, and a compound carries its elements' errors in proportion.", "The states at the Fermi level are averaged over about 0.1 eV.", "A label such as Ga1 counts that element's sites, in the structure's order.", "Our list of phases has no other structure of this formula, so none was compared.", "r²SCAN puts grey tin, the reference for Sn, about 0.1 eV per atom too far below white tin, the metal (against the real difference in Mehl et al., arXiv:2010.07168). So a metal's formation energy can be about 0.1 eV too high for each Sn atom, as our fit to measured intermetallics also finds, with a wide scatter. That changes its energy above the hull only where elemental Sn is a competing phase."], "structure": {"cell": {"a": 4.356, "b": 17.786, "c": 4.27}, "sites": [["La", "4i", 0, 0.3557, 0], ["Ni", "4j", 0, 0.0746, 0.5], ["Ga", "2a", 0, 0, 0], ["Ga", "4j", 0, 0.2099, 0.5], ["Sn", "2c", 0.5, 0, 0.5]], "relaxed_in": "r²SCAN", "before_relaxation": {"source": "a calculated one, made by putting other elements into a structure from the Materials Project or the Crystallography Open Database and relaxing it with the learned potential PET-OMat", "space_group": "Cmmm", "cell": {"a": 4.392, "b": 17.824, "c": 4.282}, "sites": [["La", "4i", 0, 0.3559, 0], ["Ni", "4j", 0, 0.0749, 0.5], ["Ga", "2a", 0, 0, 0], ["Ga", "4j", 0, 0.2096, 0.5], ["Sn", "2c", 0.5, 0, 0.5]]}}, "values": {"formation_energy_eV_per_atom": -0.652, "energy_above_hull_meV_per_atom": 37, "cohesive_energy_eV_per_atom": 4.27, "band_gap_eV": 0.0, "states_at_fermi_level_per_eV_per_atom": 0.58, "unenhanced_sommerfeld_coefficient_mJ_per_K2_per_mol_of_atoms": 1.38, "density_g_per_cm3": 7.26, "volume_Å3_per_atom": 20.68, "magnetic_order": "none", "formation_energy_with_spin_orbit_eV_per_atom": -0.654, "band_gap_with_spin_orbit_eV": 0.0, "states_at_fermi_level_with_spin_orbit_per_eV_per_atom": 0.58, "dimensions_of_bonding": 3, "is_polar": false, "nearest_neighbours_Å": {"Ni–Ga": 2.41, "Ni–Sn": 2.55, "La–Ga": 3.27}, "neighbours": {"La": "8 Ga (4 at 3.27, 2 at 3.36 and 2 at 3.37 Å), 4 Ni at 3.29 Å and 2 Sn at 3.34 Å", "Ni": "3 Ga (1 at 2.41 and 2 at 2.51 Å), 2 Sn at 2.55 Å, 1 Ni at 2.65 Å and 4 La at 3.29 Å", "Ga1": "4 Ni at 2.51 Å, 4 Sn at 3.05 Å and 4 La at 3.37 Å", "Ga2": "1 Ni at 2.41 Å, 2 Ga at 2.60 Å and 6 La (4 at 3.27 and 2 at 3.36 Å)", "Sn": "4 Ni at 2.55 Å, 4 Ga at 3.05 Å and 4 La at 3.34 Å"}, "lowest_mixture_of_other_formulas": [{"formula": "LaNi2Ga3", "space_group": "Cmcm", "share_of_atoms": 0.75, "formation_energy_eV_per_atom": -0.612, "structure_is_by_analogy": true}, {"formula": "LaSn", "space_group": "Cmcm", "share_of_atoms": 0.25, "formation_energy_eV_per_atom": -0.919, "structure_is_from": "the Materials Project"}], "energy_above_that_mixture_meV_per_atom": 37}, "notes_on_the_results": {"notes": ["The formation energy is relative to double hcp La, ferromagnetic fcc Ni, α-Ga and grey Sn.", "No lower state came from starting with parallel or opposed spins."]}, "run_times": {"relaxation_and_ground_state": ["The learned potential PET-OMat, first guess at the structure, which DFT may not use (8 atoms): 10 s on 4 vCPUs (AMD EPYC).", "r²SCAN single point, 9 runs (8 atoms): from 8 s (200 k-points, light settings) to 25 s (196 k-points, spin-polarised, light settings) on 4 vCPUs (AMD EPYC), summing to 2.2 min.", "r²SCAN single point, 4 runs (16 atoms, spin-polarised, light settings): from 13 s (100 k-points) to 15 s (98 k-points) on 16 vCPUs (AMD EPYC), summing to 56 s.", "r²SCAN relaxation, 2 runs (8 atoms): 11 s (280 k-points, 4 steps) and 13 s (512 k-points, 3 steps) on 16 vCPUs (AMD EPYC).", "r²SCAN single point with band energies (8 atoms, 270 k-points, bands at 238 k-points): 13 s on 16 vCPUs (AMD EPYC).", "r²SCAN single point with density of states (8 atoms, 140 k-points, 1,120-point k-mesh for the density of states): 6 s on 16 vCPUs (AMD EPYC).", "r²SCAN+SOC single point with density of states (8 atoms, 140 k-points, 1,120-point k-mesh for the density of states): 66 s on 16 vCPUs (Intel Xeon).", "Together these used 53 vCPU-minutes."]}}